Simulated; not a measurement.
{"formula": "La3Ir4P4", "space_group": "Immm", "property": "electric field gradients and quadrupole couplings", "method": {"name": "r²SCAN", "program": "dft", "known_error": "These runs use's own PAW data, which differ from the ground state's."}, "notes": ["The gradients are for atoms at rest. Vzz is the tensor's principal value of largest size. A coupling is the size of eQVzz/h, for the isotope's tabulated quadrupole moment Q (Stone, IAEA, INDC(NDS)-0833, 2021). A site's number counts its element's sites in the structure's order.", "Spin–orbit coupling is left out, which can move the gradients at and beside Ir. In our tests it moved some heavy elements' by next to nothing, and Bi's in Bi₂Se₃ by over half."], "values": {"sites": {"La1": {"Vzz_1e21_V_per_m2": 5.51, "asymmetry": 0.63, "isotope": "139La", "quadrupole_coupling_size_MHz": 27.5, "highest_NQR_line_MHz": 5.64}, "La2": {"Vzz_1e21_V_per_m2": -1.62, "asymmetry": 0.17, "isotope": "139La", "quadrupole_coupling_size_MHz": 8.08, "highest_NQR_line_MHz": 1.73}, "Ir1": {"Vzz_1e21_V_per_m2": -13.7, "asymmetry": 0.07, "Vzz_axis": "along c", "isotope": "191Ir", "quadrupole_coupling_size_MHz": 270, "highest_NQR_line_MHz": 135}, "Ir2": {"Vzz_1e21_V_per_m2": 45.4, "asymmetry": 0.23, "Vzz_axis": "along a", "isotope": "191Ir", "quadrupole_coupling_size_MHz": 896, "highest_NQR_line_MHz": 452}, "P1": {"Vzz_1e21_V_per_m2": 8.66, "asymmetry": 0.3}, "P2": {"Vzz_1e21_V_per_m2": -2.01, "asymmetry": 0.35}}}, "structure": {"cell": {"a": 4.104, "b": 4.115, "c": 24.385}, "sites": [["La", "2a", 0, 0, 0], ["La", "4j", 0.5, 0, 0.3549], ["Ir", "4i", 0, 0, 0.247], ["Ir", "4j", 0.5, 0, 0.0975], ["P", "4i", 0, 0, 0.4498], ["P", "4j", 0.5, 0, 0.1942]], "relaxed_in": "r²SCAN", "starting_structure": "a calculated one from the Open Quantum Materials Database"}, "ground_state": {"method": "r²SCAN", "program": "dft", "energy_above_hull_meV_per_atom": 31, "magnetic_order": "none"}, "notes_on_the_results": {"notes": ["By Löwdin's projections in the DFT code, Ir1's d orbitals hold 8.03 electrons, and dxy + dx²−y² − (dxz + dyz)/2 − dz² is −0.17, with z along the axis of Vzz; Ir2's d orbitals hold 8.13 electrons, and dxy + dx²−y² − (dxz + dyz)/2 − dz² is −0.21, with z along the axis of Vzz. These counts move charge from anions to cations, so they compare only between sites with like neighbours, and to about 0.03 electron. A positive imbalance makes Vzz more positive, but uneven p orbitals, which aren't counted, often outweigh it.", "The gradient at Ir1 and Ir2 is less sure than the known error says.", "At La1, La2, P1 and P2, a coarser mesh of k-points may change the gradient by up to a quarter, or by 0.04 × 10²¹ V/m² where it is small."]}, "run_times": {"this_property": ["r²SCAN single point with electric field gradients (11 atoms, 960 k-points): 42 s on 4 vCPUs (Intel Xeon).", "r²SCAN single point with electric field gradients on a coarser k-mesh as a check (11 atoms, 560 k-points): 54 s on 4 vCPUs (Intel Xeon).", "r²SCAN single point (11 atoms, 560 k-points): 15 s on 16 vCPUs (AMD EPYC).", "Together these used 10 vCPU-minutes."]}}